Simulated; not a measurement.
{"series": "Loss of X from GeH3X as a radical, in the gas", "what_changes": "the ligand X", "about": "These values are gathered from the members' own records, and the series may have further members that aren't given here. A pair of members is compared in the methods that have both. The methods disagree on it if two put it in opposite orders, each by more than any stated margin, and it's otherwise too close to tell if one is within that margin. Signs are counted likewise. A percentage is null where the mean size is within the margin. Agreement between methods doesn't show that they're right.", "quantities": [{"quantity": "the reaction's enthalpy at 298 K, in kJ/mol", "methods_and_checks": ["Single points, in Gaussian bases, on PBE0-D3(BJ) structures, with shared vibrational and spin–orbit terms. CCSD(T) is in a triple-zeta basis, with MP2's correction to quadruple zeta. A member may never have been made. The check that follows covers only the members that are marked as within it. On 36 measured main-group bond enthalpies (nearly all to H, halogens or alkyls, and none of them to Ga or In), ωB97M-V is off by a mean of 10 kJ/mol (3.1%), and passes the marks that were set beforehand."], "members": [{"member": "GeH4 (X = H)", "note": "It's within the check.", "ωB97M-V": 350.8, "PBE0-D3(BJ)": 341.4, "r²SCAN-D4": 343.3, "ωB97M(2)": 356.0, "CCSD(T)": 356.4}, {"member": "GeH3Me (X = Me)", "note": "It's within the check.", "ωB97M-V": 325.5, "PBE0-D3(BJ)": 319.9, "r²SCAN-D4": 302.6, "ωB97M(2)": 333.0, "CCSD(T)": 327.4}, {"member": "GeH3Et (X = Et)", "note": "It's within the check.", "ωB97M-V": 308.0, "PBE0-D3(BJ)": 300.5, "r²SCAN-D4": 283.3, "ωB97M(2)": 317.4, "CCSD(T)": 313.9}, {"member": "GeH3(nPr) (X = nPr, propyl)", "note": "It's within the check.", "ωB97M-V": 310.5, "PBE0-D3(BJ)": 303.0, "r²SCAN-D4": 286.0, "ωB97M(2)": 320.1, "CCSD(T)": 316.8}, {"member": "GeH3(iPr) (X = iPr, isopropyl)", "note": "It's within the check.", "ωB97M-V": 295.0, "PBE0-D3(BJ)": 285.0, "r²SCAN-D4": 268.2, "ωB97M(2)": 306.0, "CCSD(T)": 304.2}, {"member": "GeH3(iBu) (X = iBu, isobutyl)", "note": "It's within the check.", "ωB97M-V": 311.7, "PBE0-D3(BJ)": 303.7, "r²SCAN-D4": 286.6, "ωB97M(2)": 320.7, "CCSD(T)": 317.4}, {"member": "GeH3(tBu) (X = tBu, tert-butyl)", "note": "It's within the check.", "ωB97M-V": 287.4, "PBE0-D3(BJ)": 273.7, "r²SCAN-D4": 257.8, "ωB97M(2)": 299.5, "CCSD(T)": 298.6}, {"member": "GeH3(CF3) (X = CF3, trifluoromethyl)", "note": "It's within the check.", "ωB97M-V": 321.3, "PBE0-D3(BJ)": 302.7, "r²SCAN-D4": 294.2, "ωB97M(2)": 324.0, "CCSD(T)": 321.0}, {"member": "GeH3(vinyl) (X = vinyl, vinyl)", "ωB97M-V": 354.3, "PBE0-D3(BJ)": 347.0, "r²SCAN-D4": 330.0, "ωB97M(2)": 363.5, "CCSD(T)": 358.7}, {"member": "GeH3Ph (X = Ph)", "ωB97M-V": 362.9, "PBE0-D3(BJ)": 353.6, "r²SCAN-D4": 335.1, "ωB97M(2)": 372.3, "CCSD(T)": 367.2}, {"member": "GeH3(SiH3) (X = SiH3, silyl)", "note": "It's within the check.", "ωB97M-V": 303.9, "PBE0-D3(BJ)": 298.4, "r²SCAN-D4": 287.0, "ωB97M(2)": 308.2, "CCSD(T)": 305.6}, {"member": "GeH3(SiMe3) (X = SiMe3, trimethylsilyl)", "note": "It's within the check.", "ωB97M-V": 316.5, "PBE0-D3(BJ)": 306.7, "r²SCAN-D4": 295.9, "ωB97M(2)": 319.7, "CCSD(T)": 318.0}, {"member": "GeH3(GeH3) (X = GeH3, germyl)", "note": "It's within the check.", "ωB97M-V": 282.0, "PBE0-D3(BJ)": 285.5, "r²SCAN-D4": 275.7, "ωB97M(2)": 293.4, "CCSD(T)": 293.6}, {"member": "GeH3F (X = F)", "note": "It's within the check.", "ωB97M-V": 518.7, "PBE0-D3(BJ)": 507.3, "r²SCAN-D4": 513.7, "ωB97M(2)": 523.0, "CCSD(T)": 520.2}, {"member": "GeH3Cl (X = Cl)", "note": "It's within the check.", "ωB97M-V": 400.2, "PBE0-D3(BJ)": 398.0, "r²SCAN-D4": 395.4, "ωB97M(2)": 402.3, "CCSD(T)": 395.7}, {"member": "GeH3Br (X = Br)", "note": "It's within the check.", "ωB97M-V": 331.9, "PBE0-D3(BJ)": 340.0, "r²SCAN-D4": 337.5, "ωB97M(2)": 344.1, "CCSD(T)": 340.5}, {"member": "GeH3I (X = I)", "note": "It's within the check.", "ωB97M-V": 263.3, "PBE0-D3(BJ)": 275.2, "r²SCAN-D4": 268.0, "ωB97M(2)": 278.2, "CCSD(T)": 274.6}, {"member": "GeH3(NCO) (X = NCO, isocyanato)", "ωB97M-V": 401.3, "PBE0-D3(BJ)": 400.5, "r²SCAN-D4": 388.4, "ωB97M(2)": 412.6, "CCSD(T)": 406.1}, {"member": "GeH3(NH2) (X = NH2, amido)", "ωB97M-V": 346.9, "PBE0-D3(BJ)": 339.1, "r²SCAN-D4": 327.1, "ωB97M(2)": 355.6, "CCSD(T)": 349.4}, {"member": "GeH3(NHMe) (X = NHMe, methylamido)", "ωB97M-V": 316.2, "PBE0-D3(BJ)": 307.0, "r²SCAN-D4": 293.3, "ωB97M(2)": 326.9, "CCSD(T)": 323.5}, {"member": "GeH3(NHtBu) (X = NHtBu, tert-butylamido)", "ωB97M-V": 320.8, "PBE0-D3(BJ)": 310.7, "r²SCAN-D4": 296.8, "ωB97M(2)": 330.9, "CCSD(T)": 327.5}, {"member": "GeH3(NMe2) (X = NMe2, dimethylamido)", "ωB97M-V": 292.6, "PBE0-D3(BJ)": 282.4, "r²SCAN-D4": 267.8, "ωB97M(2)": 304.7, "CCSD(T)": 302.7}, {"member": "GeH3(NEtMe) (X = NEtMe, ethylmethylamido)", "ωB97M-V": 288.6, "PBE0-D3(BJ)": 278.5, "r²SCAN-D4": 263.5, "ωB97M(2)": 301.0, "CCSD(T)": 299.7}, {"member": "GeH3(NEt2) (X = NEt2, diethylamido)", "ωB97M-V": 285.3, "PBE0-D3(BJ)": 274.8, "r²SCAN-D4": 259.7, "ωB97M(2)": 297.0, "CCSD(T)": 296.3}, {"member": "GeH3(NiPr2) (X = NiPr2, diisopropylamido)", "ωB97M-V": 284.0, "PBE0-D3(BJ)": 272.8, "r²SCAN-D4": 255.7, "ωB97M(2)": 293.5, "CCSD(T)": 291.5}, {"member": "GeH3(hmds) (X = hmds, bis(trimethylsilyl)amido)", "ωB97M-V": 368.3, "PBE0-D3(BJ)": 357.4, "r²SCAN-D4": 339.6, "ωB97M(2)": 379.1, "CCSD(T)": 378.0}, {"member": "GeH3(OH) (X = OH, hydroxo)", "ωB97M-V": 411.1, "PBE0-D3(BJ)": 401.8, "r²SCAN-D4": 399.0, "ωB97M(2)": 420.5, "CCSD(T)": 416.5}, {"member": "GeH3(OMe) (X = OMe, methoxo)", "ωB97M-V": 353.7, "PBE0-D3(BJ)": 340.8, "r²SCAN-D4": 334.5, "ωB97M(2)": 366.7, "CCSD(T)": 367.5}, {"member": "GeH3(OEt) (X = OEt, ethoxo)", "ωB97M-V": 354.6, "PBE0-D3(BJ)": 341.4, "r²SCAN-D4": 335.2, "ωB97M(2)": 368.6, "CCSD(T)": 370.0}, {"member": "GeH3(OiPr) (X = OiPr, isopropoxo)", "ωB97M-V": 361.2, "PBE0-D3(BJ)": 348.1, "r²SCAN-D4": 341.0, "ωB97M(2)": 373.7, "CCSD(T)": 374.2}, {"member": "GeH3(OtBu) (X = OtBu, tert-butoxo)", "ωB97M-V": 359.2, "PBE0-D3(BJ)": 345.6, "r²SCAN-D4": 338.3, "ωB97M(2)": 370.9, "CCSD(T)": 371.8}, {"member": "GeH3(OSiMe3) (X = OSiMe3, trimethylsiloxo)", "ωB97M-V": 426.0, "PBE0-D3(BJ)": 413.4, "r²SCAN-D4": 405.0, "ωB97M(2)": 437.9, "CCSD(T)": 439.0}, {"member": "GeH3(SH) (X = SH, sulfanyl)", "ωB97M-V": 322.1, "PBE0-D3(BJ)": 321.9, "r²SCAN-D4": 314.1, "ωB97M(2)": 327.5, "CCSD(T)": 321.7}, {"member": "GeH3(SMe) (X = SMe, methanethiolato)", "ωB97M-V": 303.0, "PBE0-D3(BJ)": 301.3, "r²SCAN-D4": 293.1, "ωB97M(2)": 310.0, "CCSD(T)": 306.1}], "agreement": {"margin": 4.0, "all methods": {"on_each_member's_sign": {"agree": 34, "disagree": 0}, "on_each_pair's_order": {"agree": 465, "disagree": 26, "too_close_to_tell": 70}}, "PBE0-D3(BJ) against ωB97M-V": {"on_each_member's_sign": {"agree": 34, "disagree": 0}, "on_each_pair's_order": {"agree": 497, "disagree": 3, "too_close_to_tell": 61}, "mean_difference": -7.64, "mean_absolute_difference_as_percent_of_the_mean_size": 2.7, "mean_absolute_difference_in_changes_between_members_as_percent_of_their_mean_size": 12.1}, "r²SCAN-D4 against ωB97M-V": {"on_each_member's_sign": {"agree": 34, "disagree": 0}, "on_each_pair's_order": {"agree": 488, "disagree": 15, "too_close_to_tell": 58}, "mean_difference": -18.4, "mean_absolute_difference_as_percent_of_the_mean_size": 5.7, "mean_absolute_difference_in_changes_between_members_as_percent_of_their_mean_size": 18.9}, "ωB97M(2) against ωB97M-V": {"on_each_member's_sign": {"agree": 34, "disagree": 0}, "on_each_pair's_order": {"agree": 518, "disagree": 0, "too_close_to_tell": 43}, "mean_difference": 9.4, "mean_absolute_difference_as_percent_of_the_mean_size": 2.8, "mean_absolute_difference_in_changes_between_members_as_percent_of_their_mean_size": 6.9}, "CCSD(T) against ωB97M-V": {"on_each_member's_sign": {"agree": 34, "disagree": 0}, "on_each_pair's_order": {"agree": 514, "disagree": 0, "too_close_to_tell": 47}, "mean_difference": 6.84, "mean_absolute_difference_as_percent_of_the_mean_size": 2.1, "mean_absolute_difference_in_changes_between_members_as_percent_of_their_mean_size": 10.1}}}, {"quantity": "the length of the bond that breaks, in Å", "methods_and_checks": ["Relaxed in PBE0-D3(BJ), in the DFT code. On 33 measured gas-phase bond lengths, PBE0-D3(BJ) is off by a mean of 0.009 Å (0.5%), and passes the marks that were set beforehand."], "members": [{"member": "GeH4 (X = H)", "PBE0-D3(BJ)": 1.525}, {"member": "GeH3Me (X = Me)", "PBE0-D3(BJ)": 1.946}, {"member": "GeH3Et (X = Et)", "PBE0-D3(BJ)": 1.953}, {"member": "GeH3(nPr) (X = nPr, propyl)", "PBE0-D3(BJ)": 1.952}, {"member": "GeH3(iPr) (X = iPr, isopropyl)", "PBE0-D3(BJ)": 1.962}, {"member": "GeH3(iBu) (X = iBu, isobutyl)", "PBE0-D3(BJ)": 1.955}, {"member": "GeH3(tBu) (X = tBu, tert-butyl)", "PBE0-D3(BJ)": 1.972}, {"member": "GeH3(CF3) (X = CF3, trifluoromethyl)", "PBE0-D3(BJ)": 2.0}, {"member": "GeH3(vinyl) (X = vinyl, vinyl)", "PBE0-D3(BJ)": 1.931}, {"member": "GeH3Ph (X = Ph)", "PBE0-D3(BJ)": 1.939}, {"member": "GeH3(SiH3) (X = SiH3, silyl)", "PBE0-D3(BJ)": 2.37}, {"member": "GeH3(SiMe3) (X = SiMe3, trimethylsilyl)", "PBE0-D3(BJ)": 2.378}, {"member": "GeH3(GeH3) (X = GeH3, germyl)", "PBE0-D3(BJ)": 2.407}, {"member": "GeH3F (X = F)", "PBE0-D3(BJ)": 1.739}, {"member": "GeH3Cl (X = Cl)", "PBE0-D3(BJ)": 2.154}, {"member": "GeH3Br (X = Br)", "PBE0-D3(BJ)": 2.306}, {"member": "GeH3I (X = I)", "PBE0-D3(BJ)": 2.515}, {"member": "GeH3(NCO) (X = NCO, isocyanato)", "PBE0-D3(BJ)": 1.831}, {"member": "GeH3(NH2) (X = NH2, amido)", "PBE0-D3(BJ)": 1.839}, {"member": "GeH3(NHMe) (X = NHMe, methylamido)", "PBE0-D3(BJ)": 1.834}, {"member": "GeH3(NHtBu) (X = NHtBu, tert-butylamido)", "PBE0-D3(BJ)": 1.835}, {"member": "GeH3(NMe2) (X = NMe2, dimethylamido)", "PBE0-D3(BJ)": 1.836}, {"member": "GeH3(NEtMe) (X = NEtMe, ethylmethylamido)", "PBE0-D3(BJ)": 1.836}, {"member": "GeH3(NEt2) (X = NEt2, diethylamido)", "PBE0-D3(BJ)": 1.84}, {"member": "GeH3(NiPr2) (X = NiPr2, diisopropylamido)", "PBE0-D3(BJ)": 1.83}, {"member": "GeH3(hmds) (X = hmds, bis(trimethylsilyl)amido)", "PBE0-D3(BJ)": 1.846}, {"member": "GeH3(OH) (X = OH, hydroxo)", "PBE0-D3(BJ)": 1.78}, {"member": "GeH3(OMe) (X = OMe, methoxo)", "PBE0-D3(BJ)": 1.776}, {"member": "GeH3(OEt) (X = OEt, ethoxo)", "PBE0-D3(BJ)": 1.775}, {"member": "GeH3(OiPr) (X = OiPr, isopropoxo)", "PBE0-D3(BJ)": 1.775}, {"member": "GeH3(OtBu) (X = OtBu, tert-butoxo)", "PBE0-D3(BJ)": 1.775}, {"member": "GeH3(OSiMe3) (X = OSiMe3, trimethylsiloxo)", "PBE0-D3(BJ)": 1.764}, {"member": "GeH3(SH) (X = SH, sulfanyl)", "PBE0-D3(BJ)": 2.222}, {"member": "GeH3(SMe) (X = SMe, methanethiolato)", "PBE0-D3(BJ)": 2.209}]}]}